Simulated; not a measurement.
{"formula": "Y5Pd4Cu", "space_group": "P4/mmm", "property": "relaxed structure and formation energy", "method": {"name": "r²SCAN", "program": "dft", "known_error": "On alloys and other crystals with few anions or none in our tests, it missed measured formation enthalpies by 0.05 eV per atom and volumes by 1.5% on average. Its competing phases and elements may have used any of our builds. Put on one zero, their energies agreed within 0.13 meV per atom in nine of ten, but about one magnetic run in fifty ended in another state."}, "notes": ["A learned potential took the relaxation's first steps, and DFT finished it. No distortion of lower symmetry was looked for, except any that an order of spins or orbitals brings, so the crystal may be unstable against one.", "The hull is built from a list of measured and predicted phases of these elements, in the same method. Most of those were relaxed by a learned potential and then loosely by DFT, which in a few left the potential's cell as it was.", "In our tests the cohesive energies of 22 transition metals missed by 0.4 eV per atom on average, and a compound carries its elements' errors in proportion.", "The states at the Fermi level are averaged over about 0.1 eV.", "A label such as Y1 counts that element's sites, in the structure's order.", "The formation energy is relative to hcp Y (ferromagnetic in r²SCAN, unlike the real metal; the moments lower that metal by about 40 meV per Y atom), fcc Pd (ferromagnetic in r²SCAN, unlike the real metal; the moments lower that metal by about 10 meV per Pd atom) and fcc Cu.", "Our list of phases has no other structure of this formula, so none was compared."], "structure": {"cell": {"a": 3.493, "c": 17.443}, "sites": [["Y", "1a", 0, 0, 0], ["Y", "2g", 0, 0, 0.2009], ["Y", "2g", 0, 0, 0.4016], ["Pd", "2h", 0.5, 0.5, 0.1006], ["Pd", "2h", 0.5, 0.5, 0.3009], ["Cu", "1d", 0.5, 0.5, 0.5]], "relaxed_in": "r²SCAN", "before_relaxation": {"source": "a calculated one from the Alexandria database", "space_group": "P4/mmm", "cell": {"a": 3.503, "c": 17.708}, "sites": [["Y", "1a", 0, 0, 0], ["Y", "2g", 0, 0, 0.2009], ["Y", "2g", 0, 0, 0.4012], ["Pd", "2h", 0.5, 0.5, 0.1006], ["Pd", "2h", 0.5, 0.5, 0.3017], ["Cu", "1d", 0.5, 0.5, 0.5]]}}, "values": {"formation_energy_eV_per_atom": -0.753, "energy_above_hull_meV_per_atom": 36, "cohesive_energy_eV_per_atom": 4.84, "band_gap_eV": 0.0, "states_at_fermi_level_per_eV_per_atom": 0.61, "unenhanced_sommerfeld_coefficient_mJ_per_K2_per_mol_of_atoms": 1.44, "density_g_per_cm3": 7.28, "volume_Å3_per_atom": 21.29, "magnetic_order": "none", "dimensions_of_bonding": 3, "is_polar": false, "nearest_neighbours_Å": {"Y–Cu": 3.01, "Y–Pd": 3.02}, "neighbours": {"Y1": "8 Pd at 3.03 Å and 6 Y (4 at 3.49 and 2 at 3.50 Å)", "Y2": "8 Pd (4 at 3.02 and 4 at 3.03 Å) and 6 Y (4 at 3.49 and 2 at 3.50 Å)", "Y3": "4 Cu at 3.01 Å, 4 Pd at 3.03 Å and 6 Y (1 at 3.43, 4 at 3.49 and 1 at 3.50 Å)", "Pd1": "8 Y at 3.03 Å and 6 Pd (5 at 3.49 and 1 at 3.51 Å)", "Pd2": "8 Y (4 at 3.02 and 4 at 3.03 Å), 1 Cu at 3.47 Å and 5 Pd at 3.49 Å", "Cu": "8 Y at 3.01 Å, 2 Pd at 3.47 Å and 4 Cu at 3.49 Å"}, "lowest_mixture_of_other_formulas": [{"formula": "YPd", "space_group": "Cmcm", "share_of_atoms": 0.6, "formation_energy_eV_per_atom": -0.921, "structure_is_from": "the Materials Project"}, {"formula": "Y2PdCu", "space_group": "P2_1/m", "share_of_atoms": 0.4, "formation_energy_eV_per_atom": -0.591, "structure_is_from": "OQMD"}], "energy_above_that_mixture_meV_per_atom": 36}, "notes_on_the_results": {"notes": ["No lower state came from starting with parallel or opposed spins."]}, "run_times": {"relaxation_and_ground_state": ["The learned potential PET-MAD, first guess at the structure, which DFT may not use (10 atoms): 16 s on 4 vCPUs (AMD EPYC).", "r²SCAN single point, 13 runs: from 11 s (10 atoms, 144 k-points, light settings) to 42 s (20 atoms, 72 k-points, spin-polarised, light settings) on 4 vCPUs (AMD EPYC), summing to 4.7 min.", "r²SCAN single point (20 atoms, 81 k-points, spin-polarised, light settings): 15 s on 16 vCPUs (AMD EPYC).", "r²SCAN relaxation (10 atoms, 256 k-points, 5 steps): 13 s on 16 vCPUs (AMD EPYC).", "r²SCAN single point with band energies (10 atoms, 256 k-points, bands at 130 k-points): 10 s on 16 vCPUs (AMD EPYC).", "Together these used 30 vCPU-minutes."]}}